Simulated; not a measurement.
{"formula": "Ba2Mg2Sb2O", "space_group": "P6_3/mmc", "property": "refractive index and optical absorption", "method": {"name": "r²SCAN+rVV10 by independent particles, moved to HSE06's gap, without excitons, local fields, phonons or spin–orbit coupling", "program": "dft", "known_error": "In our tests on 54 crystals with direct gaps over 1.2 eV, it missed the refractive index measured below the gap by 3% on average, while Abbe numbers were about a quarter too high, and absorption near the edge was often only half the measured."}, "notes": ["If p, d or f levels of Sb form a band edge, spin–orbit coupling mixes them, which can brighten a weak or forbidden transition, though not one that parity forbids.", "The onsets share the error of HSE06's gap. In our tests on 150 semiconductors to which it gave 1 to 4 eV, HSE06 missed the measured gap by 0.3 eV on average, and was up to about 1 eV too narrow in ionic ones.", "The remaining notes are on the crystal's structure and ground state.", "Without spin–orbit coupling, a narrow gap in r²SCAN+rVV10 of a compound of Sb, Te, Hg or Tl can be too wide as well as too narrow.", "With spin–orbit coupling a gap in r²SCAN+rVV10 is usually too narrow, so it needn't be nearer the real one than the gap without."], "caution": "Some of these results are doubtful; see the notes after them.", "structure": {"cell": {"a": 4.773, "c": 20.07}, "sites": [["Ba", "2a", 0, 0, 0], ["Ba", "2b", 0, 0, 0.25], ["Mg", "4f", "1/3", "2/3", 0.1523], ["Sb", "4f", "1/3", "2/3", 0.6116], ["O", "2c", "1/3", "2/3", 0.25]], "relaxed_in": "r²SCAN+rVV10", "starting_structure": "a calculated one from the Open Quantum Materials Database"}, "values": {"refractive_index_at_long_wavelengths": 2.77, "electronic_permittivity": 7.68, "refractive_index_at_589_nm": 3.42, "refractive_index_at_589_nm_by_polarisation": {"across c": 3.63, "along c": 2.96}, "birefringence_at_long_wavelengths": 0.32, "birefringence_at_589_nm": 0.673, "abbe_number": null, "onset_of_direct_absorption_at_1_per_μm_eV": 2.17, "onset_above_band_gap_eV": 0.77, "onset_of_direct_absorption_at_10_per_μm_eV": 2.32, "direct_absorption_at_589_nm_per_μm": 0.48, "efficiency_of_an_ideal_solar_cell_0.5_μm_thick_by_direct_absorption_percent": 11.9}, "ground_state": {"method": "r²SCAN+rVV10", "program": "dft", "energy_above_hull_meV_per_atom": 78, "magnetic_order": "none"}, "notes_on_the_results": {"notes": ["Every transition is moved up by 0.32 eV, which makes the least direct gap 2.01 eV, as in HSE06. The band gap in HSE06 is 1.39 eV, and without phonons nothing is absorbed between the two.", "The transition across r²SCAN+rVV10's least direct gap, at M, is weak: its Kane energy 2|p|²/m is 0.18 eV, as a mean over polarisations (0.27 across c and 0.00 along c). The first transition at that point whose mean Kane energy is 1 eV or more lies 0.22 eV higher.", "The polarisations' onsets lie close together: their spread, from where one reaches 1 per μm to where all do, is 0.04 eV.", "Up to 9 eV, the mean ε₂, smoothed by 0.1 eV, has a peak of 13 at 4.6 eV.", "Light of 589 nm lies above the direct gap, so the index there is the real part of a complex one, which we haven't tested and which can change fast with the wavelength. The mean index rises by 0.4694 from 656 to 486 nm, for an Abbe number of 5.2, which doesn't count, since the crystal absorbs at or near those wavelengths.", "Sunlight (AM1.5G) offers 33.2 mA/cm² above the band gap of 1.39 eV, of which a film 500 nm thick on a mirror, with no reflection at its front, absorbs 12.0 by direct transitions. With only the radiative loss of a perfect absorber with that gap, a film's efficiency would be 11.9%. With so indirect a gap a real film also absorbs with a phonon's help, as silicon does, and could be far more efficient.", "Spin–orbit coupling, which is left out, narrows the least direct gap by 0.06 eV, and may move the onsets by as much."]}, "run_times": {"this_property": ["HSE06 single point with band energies (14 atoms, 72 k-points, bands at 1 k-point): 26 s on 16 vCPUs (AMD EPYC).", "r²SCAN+rVV10 single point with independent-particle optics (14 atoms, 72 k-points, 167 bands, k·p interpolation between the k-points): 84 s on 4 vCPUs (AMD EPYC).", "r²SCAN+rVV10 single point with independent-particle optics (14 atoms, 72 k-points, 1 k-point for the optics, 46 empty bands): 34 s on 4 vCPUs (AMD EPYC).", "Together these used 15 vCPU-minutes."]}}